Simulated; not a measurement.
{"formula": "CaV2O4", "space_group": "P1", "property": "relaxed structure and formation energy", "method": {"name": "r²SCAN+U (U = 1 eV on V)", "program": "dft", "known_error": "On oxides and halides with a U in our tests, it missed measured formation enthalpies by 0.03 eV per atom and volumes by 1% on average. Its competing phases and elements may have used any of our builds. Put on one zero, their energies agreed within 0.13 meV per atom in nine of ten, but about one magnetic run in fifty ended in another state."}, "notes": ["A learned potential took the relaxation's first steps, and DFT finished it. No distortion of lower symmetry was looked for, except any that an order of spins or orbitals brings, so the crystal may be unstable against one.", "The hull is built from a list of measured and predicted phases of these elements, in the same method. Most of those were relaxed by a learned potential and then loosely by DFT, which in a few left the potential's cell as it was.", "The energies of the metals with a U, and of O₂, F₂ and Cl₂, each have a shift that is fitted to measured formation enthalpies.", "A label such as Ca1 counts that element's sites, in the structure's order.", "The formation energy is relative to fcc Ca, V's fitted energy and O₂'s fitted energy.", "In our tests on oxides, the gap in r²SCAN with a U missed measured ones by 0.5 eV on average, and was about as often too wide as too narrow.", "r²SCAN+U can choose the wrong magnetic order, or give one to a crystal that really has none.", "With a U, an order of the d orbitals can distort a crystal far more than it really does."], "caution": "Some of these results are doubtful; see the notes after them.", "values": {"formation_energy_eV_per_atom": -2.725, "energy_above_hull_meV_per_atom": 85, "band_gap_eV": 0.7, "gap_is_direct": false, "least_direct_gap_eV": 0.74, "density_g_per_cm3": 4.04, "volume_Å3_per_atom": 12.09, "magnetic_order": "ferrimagnetic", "kind_of_order_is_decided_in_this_method": false, "net_moment_μB_per_formula_unit": 2.67, "dimensions_of_bonding": 3, "is_polar": true, "nearest_neighbours_Å": {"V–O": 1.91, "Ca–O": 2.14}, "neighbours": {"Ca1, Ca2, Ca5 and Ca6": "4 O at 2.16 to 2.23 Å [CaO₄ tetrahedron, angles 100 to 117°]", "Ca3": "4 O (1 at 2.14, 1 at 2.17 and 2 at 2.18 Å) [CaO₄ tetrahedron, angles 105 to 115°]", "Ca4": "6 O at 2.26 to 2.35 Å [CaO₆ octahedron, angles 76 to 102°]", "V1, V2, V4, V5, V6, V7, V8, V10, V11 and V12": "6 O at 1.96 to 2.28 Å [VO₆ octahedron, uneven bonds, angles 78 to 103°]", "V3": "6 O at 1.95 to 2.20 Å [VO₆ octahedron, uneven bonds, angles 80 to 101°]", "V9": "4 O at 1.91 to 1.97 Å [VO₄ tetrahedron, angles 103 to 117°]", "O1, O2, O3, O4, O8, O9, O16, O18 and O23": "3 V at 1.97 to 2.15 Å and 1 Ca at 2.14 to 2.35 Å", "O5, O6 and O15": "2 V at 1.96 to 1.98 Å and 2 Ca at 2.16 to 2.28 Å", "O7, O10, O13, O14, O19, O20, O21, O22 and O24": "3 V at 1.95 to 2.10 Å and 1 Ca at 2.17 to 2.23 Å", "O11 and O12": "3 V at 1.94 to 2.20 Å and 1 Ca at 2.31 to 2.34 Å", "O17": "4 V (1 at 1.91 and 3 at 2.25 to 2.28 Å)"}, "shortest_distances_of_other_pairs_Å": {"V–V": 2.99, "Ca–V": 3.13, "Ca–Ca": 3.63}, "lowest_mixture_of_other_formulas": [{"formula": "V2O3", "space_group": "C2/c", "share_of_atoms": 0.714, "formation_energy_eV_per_atom": -2.517, "structure_is_from": "the Materials Project"}, {"formula": "CaO", "space_group": "Fm-3m", "share_of_atoms": 0.286, "formation_energy_eV_per_atom": -3.293, "structure_is_from": "the Materials Project"}], "energy_above_that_mixture_meV_per_atom": 14}, "measured": ["Measured on CaV2O4 (Pnma): optical gap 0.07 eV (onset of optical conductivity, optical conductivity from reflectivity).", "Measured on CaV2O4 (calcium ferrite type, Pnma): optical gap 0.07 eV (polycrystal, onset of interband conductivity, optical conductivity).", "Measured on CaV2O4 (Pnma): volume 10.54 Å³/atom (diffraction)."], "structure": {"cell": {"a": 6.142, "b": 6.159, "c": 15.244, "alpha": 88.45, "beta": 88.16, "gamma": 61.77}, "sites": [["Ca", "1a", 0, 0, 0], ["Ca", "1a", 0.0008, 0.0048, 0.2439], ["Ca", "1a", 0.3387, 0.3363, 0.3339], ["Ca", "1a", 0.341, 0.3384, 0.956], ["Ca", "1a", 0.3427, 0.344, 0.5823], ["Ca", "1a", 0.6776, 0.6794, 0.6668], ["V", "1a", 0.0036, 0.4997, 0.1257], ["V", "1a", 0.0116, 0.0104, 0.6178], ["V", "1a", 0.1727, 0.1753, 0.7859], ["V", "1a", 0.1744, 0.6892, 0.7877], ["V", "1a", 0.341, 0.8409, 0.4552], ["V", "1a", 0.4949, 0.0066, 0.1254], ["V", "1a", 0.4982, 0.504, 0.1257], ["V", "1a", 0.6701, 0.6694, 0.2908], ["V", "1a", 0.6745, 0.6794, 0.9106], ["V", "1a", 0.6848, 0.1762, 0.7855], ["V", "1a", 0.8388, 0.3422, 0.4556], ["V", "1a", 0.8404, 0.8399, 0.4554], ["O", "1a", 0.0112, 0.5116, 0.8584], ["O", "1a", 0.0208, 0.9982, 0.3894], ["O", "1a", 0.1415, 0.1671, 0.5291], ["O", "1a", 0.1503, 0.7266, 0.5371], ["O", "1a", 0.1791, 0.1853, 0.0625], ["O", "1a", 0.1908, 0.6357, 0.059], ["O", "1a", 0.2932, 0.8879, 0.7104], ["O", "1a", 0.3251, 0.3317, 0.1941], ["O", "1a", 0.3542, 0.3402, 0.7274], ["O", "1a", 0.3857, 0.802, 0.2009], ["O", "1a", 0.4993, 0.5259, 0.8556], ["O", "1a", 0.5156, 0.0104, 0.8612], ["O", "1a", 0.534, 0.95, 0.3745], ["O", "1a", 0.5396, 0.5174, 0.3832], ["O", "1a", 0.6345, 0.1942, 0.0594], ["O", "1a", 0.6585, 0.6841, 0.5226], ["O", "1a", 0.6728, 0.6763, 0.0358], ["O", "1a", 0.7187, 0.142, 0.5301], ["O", "1a", 0.7958, 0.3933, 0.2037], ["O", "1a", 0.8032, 0.8121, 0.1971], ["O", "1a", 0.8689, 0.2911, 0.7043], ["O", "1a", 0.8842, 0.8599, 0.7108], ["O", "1a", 0.9591, 0.5399, 0.3822], ["O", "1a", 0.996, 0.0243, 0.8537]], "relaxed_in": "r²SCAN+U (U = 1 eV on V)", "before_relaxation": {"source": "a calculated one from the Materials Project", "space_group": "Cm", "cell": {"a": 10.921, "b": 6.291, "c": 15.476, "beta": 90.14}, "sites": [["Ca", "2a", 0, 0, 0], ["Ca", "2a", 0.0003, 0, 0.2427], ["Ca", "2a", 0.3327, 0, 0.3327], ["Ca", "2a", 0.3332, 0, 0.581], ["Ca", "2a", 0.3337, 0, 0.9559], ["Ca", "2a", 0.6669, 0, 0.6654], ["V", "2a", 0.1628, 0, 0.7863], ["V", "2a", 0.4985, 0, 0.1251], ["V", "2a", 0.6668, 0, 0.2901], ["V", "2a", 0.6666, 0, 0.9107], ["V", "2a", 0.8323, 0, 0.4545], ["V", "2a", 0.9995, 0, 0.6182], ["V", "4b", 0.0832, 0.2496, 0.4547], ["V", "4b", 0.2507, 0.2471, 0.1248], ["V", "4b", 0.4196, 0.2549, 0.7863], ["O", "2a", 0.0059, 0, 0.3876], ["O", "2a", 0.1423, 0, 0.5345], ["O", "2a", 0.1827, 0, 0.059], ["O", "2a", 0.3335, 0, 0.1933], ["O", "2a", 0.3343, 0, 0.7252], ["O", "2a", 0.4996, 0, 0.859], ["O", "2a", 0.5255, 0, 0.3751], ["O", "2a", 0.6601, 0, 0.522], ["O", "2a", 0.6664, 0, 0.0359], ["O", "2a", 0.8055, 0, 0.2009], ["O", "2a", 0.8589, 0, 0.7069], ["O", "2a", 0.9988, 0, 0.8529], ["O", "4b", 0.0736, 0.2093, 0.7094], ["O", "4b", 0.0966, 0.2919, 0.2], ["O", "4b", 0.238, 0.2825, 0.3825], ["O", "4b", 0.2524, 0.2515, 0.8585], ["O", "4b", 0.4086, 0.2268, 0.0591], ["O", "4b", 0.4253, 0.2851, 0.5304]]}}, "notes_on_the_results": {"notes": ["The crystal's relaxation began in space group Cm with 42 atoms in the primitive cell, and didn't keep that symmetry.", "Through its 4 O, Ca1 shares corners with 3 Ca (Ca–O–Ca 109 to 112°) and 9 V. Through their 4 O, Ca2, Ca3, Ca5 and Ca6 each share corners with 12 V. Through its 6 O, Ca4 shares edges with 6 V, and corners with 3 Ca (Ca–O–Ca 109 to 112°) and 3 V. Through its 4 to 6 O, each V shares edges with 0 to 1 Ca and 0 to 6 V, and corners with 3 to 6 Ca and 0 to 9 V (V–O–V 124 to 129°).", "The crystal lies 85 meV per atom above another structure of this formula, one from the Materials Project in space group P2_1/c. That structure has a formation energy of −2.810 eV per atom and 10.6 Å³ per atom, and is listed with 28 atoms in its primitive cell. On its own mesh of k-points, that structure's gap is 1.4 eV in r²SCAN+U (a full calculation may find another magnetic order, and a gap that differs by about 1 eV).", "The magnetic order is undecided, since the lowest states are too close to rank with confidence.", "Occupations of the d shells' natural orbitals, out of 1 for each spin, with U = 1 eV on V: V4, majority 0.98, 0.97, 0.29, 0.23, 0.17 and minority 0.22, 0.19, 0.10, 0.07, 0.06; V6, majority 0.98 × 2, 0.29, 0.21, 0.14 and minority 0.24, 0.19, 0.11, 0.07 × 2; V8, majority 0.98 × 2, 0.28, 0.22, 0.15 and minority 0.23, 0.20, 0.10, 0.07 × 2; V9, majority 0.98 × 2, 0.24, 0.22, 0.21 and minority 0.17 × 2, 0.16, 0.08 × 2. Other sites are left out.", "The electrons with a U may settle in several states, and this is the lowest that a search found in this cell. The orbitals with a U have less symmetry than the starting structure, and the atoms were free to follow.", "The band gap is indirect, from the zone-boundary point k = (0.5, 0.5, 0) to a point near k = (0.14, 0.33, −0.11). Both edges of the gap belong to the majority spin. The least direct gap within one spin lies at the zone-boundary point k = (0.5, 0.5, 0). Here k is in the reciprocal axes of the conventional cell."]}, "run_times": {"relaxation_and_ground_state": ["The learned potential PET-OMat, first guess at the structure, which DFT may not use (42 atoms): 8 s on 4 vCPUs (Intel Xeon).", "r²SCAN+U single point, 60 runs: from 26 s (42 atoms, 12 k-points, spin-polarised, light settings) to 4.6 min (84 atoms, 48 k-points, spin-polarised) on 16 vCPUs (AMD EPYC), summing to 91 min.", "r²SCAN+U search for the lowest filling of the orbitals (42 atoms, 9 k-points, spin-polarised, light settings): 40 min on 4 vCPUs (AMD EPYC).", "r²SCAN+U search for the lowest filling of the orbitals, 2 runs (42 atoms, 9 k-points, spin-polarised, light settings): 54 s to 3.8 min each on 16 vCPUs (AMD EPYC).", "r²SCAN+U relaxation, 10 runs (spin-polarised): from 2.9 min (42 atoms, 40 k-points, 6 steps) to 8.3 min (42 atoms, 50 k-points, 12 steps) on 16 vCPUs (AMD EPYC), summing to 49 min.", "r²SCAN+U single point with band energies, 2 runs (42 atoms, 96 k-points, spin-polarised): 4.5 min (bands at 76 k-points) and 6.2 min (bands at 165 k-points) on 16 vCPUs (AMD EPYC).", "Together these used 44 vCPU-hours."]}}